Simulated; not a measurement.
{"formula": "Nb6FeAl2", "space_group": "P-62m", "property": "relaxed structure and formation energy", "method": {"name": "r²SCAN", "program": "dft", "known_error": "On magnetic metals in our tests, it missed measured formation enthalpies by 0.08 eV per atom and volumes by 2% on average. Its competing phases and elements may have used any of our builds. Put on one zero, their energies agreed within 0.13 meV per atom in nine of ten, but about one magnetic run in fifty ended in another state."}, "notes": ["A learned potential took the relaxation's first steps, and DFT finished it. No distortion of lower symmetry was looked for, except any that an order of spins or orbitals brings, so the crystal may be unstable against one.", "The hull is built from a list of measured and predicted phases of these elements, in the same method. Most of those were relaxed by a learned potential and then loosely by DFT, which in a few left the potential's cell as it was.", "In our tests the cohesive energies of 22 transition metals missed by 0.4 eV per atom on average, and a compound carries its elements' errors in proportion.", "The states at the Fermi level are averaged over about 0.1 eV.", "A label such as Nb1 counts that element's sites, in the structure's order.", "The formation energy is relative to bcc Nb, ferromagnetic bcc Fe and fcc Al.", "Our list of phases has no other structure of this formula, so none was compared.", "r²SCAN puts the magnetic metals Cr, Fe and Co too low in energy beside many of their compounds, so one that has been made can seem unstable, most of all where that element is among its competing phases. In our tests, the formation energies of CoSb, Co₂P, Zr₂Co, HfCo₂, FeGe, FeSi and Cr₃Si lay about 0.1 to 0.2 eV per atom above measured ones, but those of Pt's alloys with Cr or Fe (CrPt₃, FePt, FePt₃ and Fe₃Pt) lay about as far below.", "r²SCAN can give a metal moments that are too large, or that the real one lacks, and can choose the wrong order."], "values": {"formation_energy_eV_per_atom": -0.135, "energy_above_hull_meV_per_atom": 104, "cohesive_energy_eV_per_atom": 5.74, "band_gap_eV": 0.0, "states_at_fermi_level_per_eV_per_atom": 0.6, "unenhanced_sommerfeld_coefficient_mJ_per_K2_per_mol_of_atoms": 1.41, "density_g_per_cm3": 7.28, "volume_Å3_per_atom": 16.9, "magnetic_order": "ferromagnetic", "kind_of_order_is_decided_in_this_method": true, "net_moment_μB_per_formula_unit": 0.42, "dimensions_of_bonding": 3, "is_polar": false, "nearest_neighbours_Å": {"Nb–Fe": 2.48, "Nb–Al": 2.75}, "neighbours": {"Nb1": "4 Al at 2.75 Å, 8 Nb (2 at 2.96, 4 at 3.09 and 2 at 3.30 Å) and 1 Fe at 2.99 Å", "Nb2": "2 Fe at 2.48 Å (84° apart), 2 Al at 2.77 Å and 10 Nb at 2.96 to 3.30 Å", "Fe": "9 Nb (6 at 2.48 and 3 at 2.99 Å)", "Al": "9 Nb (6 at 2.75 and 3 at 2.77 Å)"}, "shortest_distances_of_other_pairs_Å": {"Fe–Fe": 3.3, "Al–Al": 3.3}, "lowest_mixture_of_other_formulas": [{"formula": "Nb2Al", "space_group": "P4_2/mnm", "share_of_atoms": 0.667, "formation_energy_eV_per_atom": -0.349, "structure_is_from": "the Materials Project"}, {"formula": "Nb6Fe7", "space_group": "R-3m", "share_of_atoms": 0.206, "formation_energy_eV_per_atom": -0.033, "structure_is_from": "the Materials Project"}, {"formula": "Nb", "share_of_atoms": 0.127}], "energy_above_that_mixture_meV_per_atom": 104}, "structure": {"cell": {"a": 7.291, "c": 3.304}, "sites": [["Nb", "3f", 0.41, 0, 0], ["Nb", "3g", 0.7471, 0, 0.5], ["Fe", "1a", 0, 0, 0], ["Al", "2d", "1/3", "2/3", 0.5]], "relaxed_in": "r²SCAN", "before_relaxation": {"source": "a calculated one from the Alexandria database", "space_group": "P-62m", "cell": {"a": 7.311, "c": 3.324}, "sites": [["Nb", "3f", 0.4097, 0, 0], ["Nb", "3g", 0.7467, 0, 0.5], ["Fe", "1a", 0, 0, 0], ["Al", "2d", "1/3", "2/3", 0.5]]}}, "run_times": {"relaxation_and_ground_state": ["The learned potential PET-OMat, first guess at the structure, which DFT may not use (9 atoms): 7 s on 4 vCPUs (AMD EPYC).", "r²SCAN single point, 12 runs: from 9 s (9 atoms, 275 k-points, light settings) to 62 s (9 atoms, 735 k-points, spin-polarised) on 4 vCPUs (AMD EPYC), summing to 6.4 min.", "r²SCAN single point, 4 runs (18 atoms, spin-polarised): from 24 s (180 k-points, light settings) to 43 s (360 k-points) on 16 vCPUs (AMD EPYC), summing to 2.1 min.", "r²SCAN relaxation, 2 runs (9 atoms, spin-polarised): 19 s (275 k-points, 7 steps) and 22 s (300 k-points, 6 steps) on 16 vCPUs (AMD EPYC).", "r²SCAN relaxation (9 atoms, 275 k-points, 5 steps): 16 s on 4 vCPUs (AMD EPYC).", "r²SCAN single point, 4 runs (spin-polarised, light settings): from 83 s (36 atoms, 75 k-points) to 7.5 min (36 atoms, 144 k-points) on 16 vCPUs (AMD EPYC), summing to 17 min.", "r²SCAN single point, 3 runs (spin-polarised, light settings): from 39 s (9 atoms, 250 k-points) to 2.4 min (18 atoms, 150 k-points) on 4 vCPUs (AMD EPYC), summing to 3.8 min.", "r²SCAN single point with band energies (9 atoms, 720 k-points, bands at 144 k-points, spin-polarised): 24 s on 16 vCPUs (AMD EPYC).", "Together these used 6.0 vCPU-hours."]}}